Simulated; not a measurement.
{"formula": "Hf6AuAs2", "space_group": "P-62m", "property": "Mössbauer parameters", "of": {"nucleus": "197Au"}, "method": {"name": "r²SCAN", "program": "dft", "known_error": "Those of linear gold(I) were 11 to 38% too small, and those of square-planar gold(III) up to 1.9 mm/s off, most of all where the measured one is near zero."}, "notes": ["Spin–orbit coupling is left out, which can move the gradients at and beside Hf and Au. In our tests it moved some heavy elements' by next to nothing, and Bi's in Bi₂Se₃ by over half.", "The line was fitted to shifts from −1.47 to +2.45 mm/s, so one outside that range may be further off."], "values": {"sites": {"Au": {"isomer_shift_mm_per_s": null, "quadrupole_splitting_mm_per_s": 1.08, "Vzz_1e21_V_per_m2": 10.2, "asymmetry": 0, "Vzz_axis": "along c"}}}, "structure": {"cell": {"a": 7.456, "c": 3.682}, "sites": [["Hf", "3f", 0.4108, 0, 0], ["Hf", "3g", 0.7374, 0, 0.5], ["Au", "1a", 0, 0, 0], ["As", "2d", "1/3", "2/3", 0.5]], "relaxed_in": "r²SCAN", "starting_structure": "a calculated one from the Alexandria database"}, "ground_state": {"method": "r²SCAN", "program": "dft", "energy_above_hull_meV_per_atom": 80, "magnetic_order": "none"}, "notes_on_the_results": {"notes": ["The parameters are for atoms at rest. Velocities are for the γ ray of 77.3 keV. The splitting has the sign of eQVzz, for the ground level's tabulated quadrupole moment Q of +547 mb (Stone, IAEA, INDC(NDS)-0833, 2021).", "At Au the isomer shift comes out as +7.55 mm/s.", "By Löwdin's projections in the DFT code, Au's d orbitals hold 9.31 electrons, and dxy + dx²−y² − (dxz + dyz)/2 − dz² is +0.03, with z along the axis of Vzz. These counts move charge from anions to cations, so they compare only between sites with like neighbours, and to about 0.03 electron. A positive imbalance makes Vzz more positive, but uneven p orbitals, which aren't counted, often outweigh it.", "The isomer shift is against a source in Pt, from the density at the nucleus by a straight line that is fitted to the measured shifts of 12 sites. It misses those by nearly a fifth of their range, so the shift isn't given as a value."]}, "run_times": {"this_property": ["r²SCAN single point with electric field gradients (9 atoms, 2,662 k-points): 5.0 min on 4 vCPUs (Intel Xeon).", "r²SCAN single point with electric field gradients on a coarser k-mesh as a check (9 atoms, 1,377 k-points): 1.7 min on 4 vCPUs (Intel Xeon).", "r²SCAN single point (9 atoms, 686 k-points): 95 s on 4 vCPUs (Intel Xeon).", "Together these used 33 vCPU-minutes."]}}